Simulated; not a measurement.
{"formula": "Ag2FeInO4", "space_group": "P-3m1", "property": "lattice thermal conductivity", "of": {"temperature_K": 300}, "method": {"name": "the phonons' Boltzmann equation with three-phonon, four-phonon and isotope scattering but none by spins, and wave-like tunnelling between branches, on forces from r²SCAN+U", "program": "The DFT code, phono3py 4.13 and FourPhonon 1.3, with our own scripts for the force constants", "known_error": "Our test against measurement left out runs that failed such a check."}, "notes": ["The crystal is taken as perfectly ordered, and any mixing of its elements on one kind of site, as in a solid solution, would usually lower the conductivity, and greatly if their masses differ widely.", "An element's sites are numbered in the order in which the structure lists them.", "Wavevectors q are in the reciprocal axes of the conventional cell.", "The remaining notes are on the crystal's structure and ground state.", "In our tests on oxides, the gap in r²SCAN with a U missed measured ones by 0.5 eV on average, and was about as often too wide as too narrow.", "r²SCAN+U can choose the wrong magnetic order, or give one to a crystal that really has none."], "caution": "Some of these results are doubtful; see the notes after them.", "structure": {"cell": {"a": 3.168, "c": 12.535}, "sites": [["Ag", "2d", "1/3", "2/3", 0.2431], ["Fe", "1a", 0, 0, 0], ["In", "1b", 0, 0, 0.5], ["O", "2d", "1/3", "2/3", 0.0772], ["O", "2d", "1/3", "2/3", 0.4097]], "relaxed_in": "r²SCAN+U (U = 2.5 eV on Fe)", "starting_structure": "a calculated one from the Open Quantum Materials Database"}, "values": {"conductivity_W_per_m_K": null}, "ground_state": {"method": "r²SCAN+U", "program": "dft", "energy_above_hull_meV_per_atom": 28, "magnetic_order": "antiferromagnetic"}, "notes_on_the_results": {"notes": ["The conductivity isn't settled, since the mesh of phonons is too coarse for it.", "The solution itself came to 16.0 W/(m K), as a mean over directions. That and the figures below may be far off, and count as no values. The force constants were fitted to the forces in 28 randomly displaced supercells, with Born charges found by perturbation theory with PBEsol+U, on the crystal as relaxed in that, with a U of 3.5 eV on Fe.", "By direction, the solution came to 14.1 W/(m K) in the plane of a and b, and 19.9 along c.", "The forces are those of the antiferromagnetic state that was calculated, at 0 K. Its spins then have less symmetry than the crystal, so the fit averages the force constants over their domains, and misses the harmonic forces by 1.8%. Heat that the spins carry is left out, and so is their scattering of phonons. That scattering would lower the lattice's part, above all where the spins are disordered. In our test at 300 K, MnF₂, MnO and MnTe, and NiO and Fe₂O₃ with a U, came out at 0.7 to 1.4 times their measured conductivities, but Cr₂O₃ at 3.4 times.", "The heat capacity is 2.50 MJ/(m³ K). In displacements as large as classical thermal motion's, the cubic forces are 18% of the harmonic ones. The strongest bonds set that figure, which says little of a loosely held atom. Over all the modes, most of which carry little heat, the phonons' widths are on average 2.6% of their frequencies. Four-phonon collisions make 16% of the scattering of those that carry the heat.", "Half of the heat is carried by phonons below 56 cm⁻¹, and nine tenths below 180, in a spectrum that reaches 655. Half is carried by free paths of over 68 nm, in modes that hold 1.4% of the heat capacity. Half is carried by phonons that are faster than 3.1 km/s, and half by those that live longer than 21 ps. These medians follow whichever modes still carry the heat, so more scattering can raise them.", "By frequency, in steps of 25 cm⁻¹ from zero, the shares of the heat are 10, 37, 6, 13, 11, 8, 3, 3, 2 and 1%, with 4% above 250. By branch, counted from the lowest at each wavevector, the first 6 carry 19, 13, 6, 8, 10 and 9%, and the other 18 together 35%.", "These are the 8 modes with the largest shares of the heat on this mesh of 1,445 wavevectors, each with its number of equivalent wavevectors, its frequency, speed and lifetime, and their joint share: branch 2 at q = (1/17, 1/17, 1/5), ×12, 36 cm⁻¹, 4.3 km/s, 80 ps, 3.8%; branch 5 at q = (0, 0, 1/5), ×2, 38 cm⁻¹, 7.1 km/s, 150 ps, 3.7%; branch 4 at q = (1/17, 0, 1/5), ×6, 44 cm⁻¹, 5.2 km/s, 70 ps, 2.9%; branch 4 at q = (0, 1/17, 1/5), ×6, 44 cm⁻¹, 5.2 km/s, 50 ps, 2.1%; branch 1 at q = (1/17, 0, 0), ×6, 9 cm⁻¹, 1.4 km/s, 530 ps, 2.1%; branch 2 at q = (1/17, 0, 0), ×6, 20 cm⁻¹, 2.6 km/s, 130 ps, 1.7%; branch 3 at q = (1/17, 0, 0), ×6, 35 cm⁻¹, 4.1 km/s, 50 ps, 1.6%; branch 1 at q = (0, 2/17, 1/5), ×6, 38 cm⁻¹, 4.3 km/s, 72 ps, 1.6%. The modes nearest Γ also stand for the longer waves that the mesh misses, so their shares, and those of the lowest frequencies, depend on the mesh. The four-phonon rates are sampled at random, so the lifetime and share of a mode that is scattered mostly that way can be far off.", "It would be 30% higher without four-phonon scattering, 1% higher with one isotope of each element, and 1% lower by relaxation times, which treat every collision as resisting the flow. Tunnelling between modes gives 1% of it, or 0.24 W/(m K), which is left out of the shares of the heat above. Our own correction for the longest sound waves, which phono3py's mesh samples poorly, gives 8% of the conductivity. In grains of 100 nm, whose walls scatter every phonon, it is 8.90 W/(m K), or 56% as much. Of the heat in those grains, tunnelling aside, half is carried below 107 cm⁻¹ and nine tenths below 224, and the lowest three branches carry 23%. With tunnelling, the conductivity within such a grain is 8.63 W/(m K) along a, 8.63 along b and 9.45 along c.", "By the fitted force constants, the lowest optical mode at Γ is 30 cm⁻¹, moving the atoms mostly perpendicular to c, with 40% of its kinetic energy on In, 31% on Fe and 27% on O (16% on O1 and 11% on O2); and the lowest mode of the waves that double the cell, at A, is 16 cm⁻¹, moving the atoms mostly perpendicular to c, with 56% of its kinetic energy on In, 29% on Ag and 15% on O (15% on O2). Under 40 cm⁻¹ the fit can be off by tens of cm⁻¹, and can hide a weak instability. A mode can be low because its atoms are heavy, so these shares needn't show which atom is held most loosely.", "A separate calculation of its harmonic spectrum, by frozen waves, found no imaginary mode at its own wavevectors.", "The remaining notes are on the crystal's structure and ground state.", "In its magnetic order, a distortion shifts atoms by up to 0.01 Å, which is averaged out in the structure that is given."]}, "run_times": {"this_property": ["Drawing of randomly displaced supercells: 1 s on 4 vCPUs (AMD EPYC).", "r²SCAN+U single point, 32 runs (spin-polarised): from 38 s (128 atoms, 4 k-points) to 3.6 min (160 atoms, 8 k-points) on 16 vCPUs (AMD EPYC), summing to 49 min.", "PBEsol+U single point (32 atoms, 25 k-points, spin-polarised): 36 s on 4 vCPUs (AMD EPYC).", "PBEsol+U single point, 2 runs (32 atoms, spin-polarised): 14 s (100 k-points) and 24 s (96 k-points) on 16 vCPUs (AMD EPYC).", "PBEsol+U relaxation (32 atoms, 48 k-points, spin-polarised, 5 steps): 20 s on 16 vCPUs (AMD EPYC).", "PBEsol+U single point with band energies, 2 runs (32 atoms, 100 k-points, spin-polarised): 30 s (bands at 22 k-points) and 85 s (bands at 109 k-points) on 16 vCPUs (AMD EPYC).", "PBEsol+U DFPT permittivity and Born charges with their ground state (32 atoms, 100 k-points, further k-points of its own for the field's response, spin-polarised): 3.7 min on 16 vCPUs (AMD EPYC).", "phono3py and FourPhonon, phonon Boltzmann transport with three-phonon scattering and randomly sampled four-phonon processes, after a fit of force constants to given forces (8 atoms, 1,445 three-phonon q-points): 7.7 min on 16 vCPUs (AMD EPYC).", "Together these used 17 vCPU-hours."]}}